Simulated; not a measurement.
{"film": "amorphous In–W–Zn oxide (In:W:Zn = 3:1:2)", "atoms_in_a_cell": {"In": 30, "W": 10, "Zn": 20, "O": 95}, "method": "Plane-wave PAW calculations in our DFT code, on periodic amorphous cells of 52 to 72 metal atoms, which a learned potential quenched and r²SCAN relaxed. The other methods are single points there, and the nuclei are at rest. DD-PBE0 has 1/ε∞ of exact exchange, and HISS is a double range-separated hybrid. DD-RSH-CAM has Thomas and Fermi's range here, counting any filled outer d shells, which isn't fitted to ε(q) as the published method's is. In the gaps that share is 0.254 and that range 1.26 Å⁻¹, while for ε∞ DD-PBE0's share is 1.11 over r²SCAN's ε∞ of the cell. The structures are from the one k-point (¼, ¼, ¼), and the levels and masses from a 2×2×2 mesh that includes Γ. Permittivities are by perturbation theory, with the field on a shifted 2×2×2 mesh in r²SCAN, and at that one k-point in DD-PBE0, which lowered a hybrid's ε∞ by 1% in a cell of InGaZnO₄. The middle of the smooth cutoff is at 540 eV, or 510 in the hybrids and 570 in TASK, and the ageing's trials were at 330.", "film's_making": "The film is modelled by 6 cubic and periodic cells of 155 atoms, with no surface and no hydrogen of their own. They're fully oxidised (In at +3, W at +6, Zn at +2), so no cation dopes them, and they have no carriers. A learned potential cooled each from a melt, at 30 K/ps from 1,900 to 700 K, at no pressure. Its cations began mixed at random, and cells so small can't show whether they would separate. r²SCAN relaxed the cells to zero pressure, though a cube keeps a shear stress, mostly of 1 to 2 GPa, and aged them: it put a vacancy (neutral, and +2) or a proton at each O, or a hydride beside each metal atom, relaxed, undid that and relaxed again, and kept forms that were over 0.04 eV lower with no O–O or metal–metal bond. A wider search can still find lower ones. A sputtered or ALD film isn't made so, and its structure may differ.", "definitions": "The gap is from the highest filled level to the lowest empty one. The former is a localised tail state, so it isn't a Tauc gap. An edge's zero is the electrostatic potential within 0.5 Å of the O nuclei, less the free atom's, as a mean. It depends on the PAW datasets, so only changes between films in one method mean anything. Those aren't band offsets, since the zero moves with O's neighbours, as a core level does. The mass is the mean of three at the conduction band's minimum, with no carriers. The ions' part is harmonic and at fixed strain, and one soft mode can raise it greatly, so a film's is its cells' median. A metal atom is bonded to each O within 2.65 Å for In, 2.55 Å for W and 2.5 Å for Zn. The number of atoms that a state is spread over is the inverse of the sum of their shares' squares. Bragg strength is the mean of the three largest |⟨exp(ik·r)⟩|², and crystal-like atoms are counted by Steinhardt's q₆, each for the more ordered of the cations and the anions. A cell that passed 0.35 or 25% was dropped.", "known_errors": "The following tests are of the same methods in amorphous In–Ga–Zn oxides, and not in this film. In one cell of InGaZnO₄, Γ alone gave gaps within 0.05 eV (1.1%) of this mesh's in r²SCAN, TASK, HSE06, PBE0, DD-RSH-CAM and G₀W₀, and finer meshes raised r²SCAN's ε∞ by 0.4%. G₀W₀'s gap there, at Γ, was 21% wider from HSE06 than from r²SCAN. Before any ageing, eight cells of InGaZnO₄ that were three times as large had mean gaps at Γ 11 ± 4% narrower in r²SCAN and 7 ± 2% in HSE06 than eight of 168 atoms (with standard errors). So the gap isn't converged in size, probably since a larger cell holds a deeper tail state. In r²SCAN those cells were 1.3 ± 0.8% denser, and their mean bonds 0.1 to 0.2% longer. For ten cells drawn at random across the films, r²SCAN in VASP (at 600 eV, with its own PAW datasets) gave gaps at Γ 1.2 to 2.7% narrower than our DFT code's, and pressures of 0.8 to 1.1 GPa, which our DFT code's stiffnesses turn into 0.8 to 1.2% more volume. With harder datasets, at 750 eV and Γ alone, one of them had −0.6 GPa.", "lab_check": "Measured amorphous oxides with Sn, Si or Mg were compared with the nearest of our films, or with a mean of two. Films with W, Al, Hf or any other added cation weren't checked, nor were any masses, edges or permittivities. Four densities, of In–Si and In–Sn oxides, were 7.2% off in r²SCAN (root mean square), and their changes by 60% of the measured ones, which misses our bars of 5 and 50%. In–Si's three were 5 to 9% too high and In–Sn's 4% too low, but they were measured in different ways. With no bar set, ours were 16 and 21% denser than an ALD Sn–Zn oxide and SnO₂ from solution. The peaks of nine In–O, Sn–O and Zn–O bond lengths were 0.8% off (root mean square), within our bar of 2%. Against six measured gaps of oxides with Sn or Mg, HSE06's were 17 to 45% too narrow (31% on average), which misses our bar of 15%, r²SCAN's 63% and TASK's 36%, while DD-RSH-CAM's were on average 18% too wide. HISS's and DD-PBE0's were 12 and 15% off, either way (root mean squares). No method gave the changes from film to film better than guessing none, though the papers' ways of reading a gap differ by about as much as their films do. A measured gap is an extrapolated onset, which leaves out the tail states that set these.", "cell": 5, "structure_in_r²SCAN": {"cube's_side_Å": 12.5605, "positions_Å": ["In 4.780 10.925 9.431", "In 8.908 7.522 3.046", "In 4.842 7.918 10.540", "In 12.241 6.630 4.587", "In 2.430 3.394 10.401", "In 4.447 2.665 4.607", "In 11.791 4.033 10.005", "In 10.092 10.818 3.224", "In 8.208 1.349 4.322", "In 3.274 5.891 3.056", "In 10.110 3.050 7.214", "In 7.679 12.309 11.326", "In 1.798 0.918 4.506", "In 7.624 6.053 12.281", "In 4.510 11.024 0.234", "In 6.481 4.999 2.974", "In 1.583 4.777 0.490", "In 5.462 4.725 9.365", "In 9.765 4.051 3.689", "In 3.232 2.137 1.577", "In 0.532 10.259 4.654", "In 9.901 8.952 6.024", "In 1.286 11.436 1.676", "In 1.284 9.894 11.182", "In 1.797 6.842 10.025", "In 8.082 2.943 1.025", "In 6.575 8.576 7.579", "In 10.859 4.730 0.844", "In 5.176 1.684 11.115", "In 1.426 0.769 11.483", "W 1.424 4.478 7.254", "W 11.865 8.590 1.396", "W 4.020 9.754 3.537", "W 10.983 11.753 12.437", "W 6.415 2.250 7.365", "W 8.265 9.024 10.307", "W 0.684 3.741 3.808", "W 8.073 11.590 7.478", "W 1.726 11.278 7.986", "W 5.989 0.285 2.117", "Zn 4.827 5.377 6.212", "Zn 5.754 7.916 1.378", "Zn 8.480 3.279 10.649", "Zn 7.019 10.472 4.455", "Zn 3.753 7.603 7.594", "Zn 0.070 1.688 8.279", "Zn 8.629 6.216 5.900", "Zn 10.047 0.876 9.306", "Zn 3.349 1.357 8.330", "Zn 10.964 7.285 10.954", "Zn 4.734 4.927 0.063", "Zn 4.696 12.119 6.215", "Zn 11.137 6.224 7.706", "Zn 2.705 8.120 0.671", "Zn 0.805 7.981 6.960", "Zn 8.794 5.681 9.059", "Zn 5.817 7.498 4.460", "Zn 11.647 9.230 8.901", "Zn 11.006 12.496 5.752", "Zn 11.151 1.272 2.454", "O 2.452 10.731 9.614", "O 10.078 0.308 3.818", "O 2.023 10.354 6.516", "O 2.285 10.422 3.269", "O 5.181 6.606 2.733", "O 5.047 1.787 2.826", "O 6.260 0.394 7.263", "O 2.458 11.526 12.457", "O 5.095 9.864 11.220", "O 0.706 8.308 5.134", "O 10.189 7.145 4.839", "O 7.585 7.285 1.451", "O 7.797 3.412 3.212", "O 11.160 9.977 12.385", "O 12.499 2.060 3.720", "O 0.281 4.162 2.075", "O 4.166 9.192 1.463", "O 6.563 4.456 0.905", "O 6.544 11.787 0.662", "O 12.176 10.437 2.567", "O 5.829 4.184 7.340", "O 9.070 4.406 12.276", "O 7.505 6.343 4.331", "O 9.871 9.284 9.636", "O 9.929 5.684 2.424", "O 9.529 10.610 7.426", "O 7.379 10.166 8.958", "O 7.619 1.141 1.987", "O 1.541 5.438 4.109", "O 1.491 0.516 7.787", "O 3.500 8.137 4.043", "O 10.044 2.836 9.618", "O 4.730 0.950 0.545", "O 3.153 1.329 10.346", "O 1.004 5.109 9.087", "O 4.723 11.493 2.482", "O 1.948 2.563 12.516", "O 2.049 7.956 8.293", "O 10.928 1.000 7.520", "O 9.478 5.136 7.269", "O 5.522 6.722 12.168", "O 9.499 2.757 5.263", "O 11.017 10.517 5.170", "O 0.476 2.231 10.161", "O 3.782 11.991 7.927", "O 2.449 2.942 3.630", "O 9.927 0.010 11.167", "O 12.141 0.289 0.928", "O 8.912 7.499 11.277", "O 8.674 9.500 4.177", "O 8.374 7.801 7.004", "O 0.068 11.736 11.243", "O 3.554 4.263 1.479", "O 0.973 9.297 0.701", "O 6.762 12.326 3.837", "O 11.687 4.543 4.505", "O 10.677 5.896 9.614", "O 2.153 0.563 2.483", "O 5.278 7.279 6.339", "O 9.802 11.759 1.227", "O 12.261 4.689 11.942", "O 4.756 4.667 4.390", "O 4.373 10.649 5.043", "O 6.386 2.354 5.517", "O 2.517 5.286 11.283", "O 11.383 8.130 7.364", "O 2.125 6.556 1.462", "O 5.218 2.248 8.784", "O 8.322 12.550 9.055", "O 0.053 10.809 8.401", "O 0.388 12.259 5.227", "O 11.446 7.253 0.263", "O 2.761 8.267 11.281", "O 0.054 8.289 10.349", "O 3.581 1.131 5.642", "O 8.612 0.121 6.139", "O 10.171 8.948 2.041", "O 5.915 9.198 3.466", "O 12.085 3.550 7.837", "O 4.251 6.371 9.215", "O 6.871 10.494 6.469", "O 1.183 3.348 5.832", "O 4.677 3.708 11.025", "O 0.233 5.885 6.670", "O 12.430 7.564 2.684", "O 7.420 4.910 10.121", "O 2.884 5.409 6.763", "O 7.457 1.903 11.648", "O 8.071 10.226 11.599", "O 6.953 7.776 9.695", "O 10.183 2.877 1.849", "O 2.461 3.180 8.232", "O 4.782 9.056 8.514", "O 5.776 12.389 10.503", "O 8.033 2.535 7.943"], "greatest_shear_stress_from_being_held_cubic_GPa": 1.1}, "network_in_r²SCAN": {"percent_of_atoms_by_their_number_of_bonds": {"In": {"5": 27, "6": 67, "7": 7}, "W": {"5": 40, "6": 60}, "Zn": {"3": 5, "4": 75, "5": 20}, "O": {"2": 14, "3": 43, "4": 43}}, "bonds'_quartiles_Å": {"In–O": [2.114, 2.181, 2.261], "W–O": [1.821, 1.884, 1.977], "Zn–O": [1.953, 1.991, 2.043]}, "percent_of_linked_polyhedra_that_share": {"a corner": 75, "an edge": 24, "a face": 1}, "radius_of_a_cell's_widest_void_to_the_nuclei_Å": 2.6, "Bragg_strength": 0.19, "percent_of_crystal-like_atoms": 5, "mean_Bader_charges_e": {"In": 1.96, "W": 3.07, "Zn": 1.33, "O": -1.22}}, "edge_states_in_HSE06": {"highest_filled": {"atoms_that_it_is_spread_over": 12, "percent_on": {"In": 3, "W": 1, "Zn": 16, "O": 81}}, "lowest_empty": {"atoms_that_it_is_spread_over": 122, "percent_on": {"In": 30, "W": 3, "Zn": 13, "O": 53}}}, "warnings_on_these_values": ["permittivities: soft_polar_mode", "DD-PBE0's ε∞: coarse_field_mesh"], "values": {"gap, in eV": {"r²SCAN": 1.87, "TASK": 2.74, "HSE06": 2.98, "HISS": 3.85, "DD-PBE0": 3.73, "DD-RSH-CAM": 4.57}, "valence edge against a reference at the O atoms, in eV": {"r²SCAN": -10.01, "TASK": -10.45, "HSE06": -10.82, "HISS": -11.81, "DD-PBE0": -11.26, "DD-RSH-CAM": -12.09}, "conduction edge against a reference at the O atoms, in eV": {"r²SCAN": -8.14, "TASK": -7.7, "HSE06": -7.85, "HISS": -7.96, "DD-PBE0": -7.53, "DD-RSH-CAM": -7.52}, "electron's effective mass, in m₀": {"r²SCAN": 0.354, "TASK": 0.457, "HSE06": 0.366}, "optical permittivity ε∞": {"r²SCAN": 4.43, "DD-PBE0": 4.01}, "ions' part of the static permittivity": {"r²SCAN": 13.1}, "density, in g/cm³": {"r²SCAN": 6.8}, "mean In–O bond, in Å": {"r²SCAN": 2.197}, "mean W–O bond, in Å": {"r²SCAN": 1.92}, "mean Zn–O bond, in Å": {"r²SCAN": 2.011}, "mean number of bonds of In": {"r²SCAN": 5.8}, "mean number of bonds of W": {"r²SCAN": 5.6}, "mean number of bonds of Zn": {"r²SCAN": 4.15}, "mean number of bonds of O": {"r²SCAN": 3.29}}, "ageing_in_r²SCAN": {"trials": 649, "distinct_lower_forms_found,_summed_over_their_rounds": 3, "lower_forms_taken": 1, "each_cell's_fall_in_energy_eV": [0.32], "like_trials_afterwards_at_random_sites": 24, "falls_of_over_0.04_eV_in_those": []}, "note_on_the_runs": "A run of the ageing, or of its test, holds up to about 50 relaxations, of which only the longest gives the steps and atoms below. A figure in a warning there is one run's.", "run_times": ["anneals by molecular dynamics, and relaxations with a learned potential, and not DFT, 3 runs (155 atoms): 116 to 823 s each on one shared H100.", "r²SCAN relaxation of the atoms and the volume, in our DFT code, 2 runs (155 atoms): 55 to 132 s each on 16 vCPUs (AMD EPYC, Intel Xeon).", "rough r²SCAN relaxations that age the cell, in our DFT code, 217 runs (154 to 156 atoms): 132 to 1,712 s each on 8 vCPUs (AMD EPYC, Intel Xeon).", "r²SCAN relaxations of the ageing's lower forms, in our DFT code (155 atoms): 141 s on 16 vCPUs (Intel Xeon).", "permittivities by perturbation theory, in r²SCAN and then DD-PBE0, in our DFT code (155 atoms): 85 s on one H100.", "single points in r²SCAN, TASK, HSE06, HISS, DD-PBE0, DD-RSH-CAM, with the search for lower states, in our DFT code (155 atoms): 212 s on one H100.", "effective masses by perturbation theory, in r²SCAN, TASK and HSE06, in our DFT code (155 atoms): 22 s on one H100.", "r²SCAN relaxations that test the cell's ageing, in our DFT code (154 atoms): 5,417 s on 16 vCPUs (Intel Xeon)."]}